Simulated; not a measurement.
{"formula": "Li4FeSnO6", "space_group": "C2", "property": "magnetic ground state among collinear orders", "method": {"name": "r²SCAN+U (U = 2.5 eV on Fe)", "program": "dft", "known_error": "On oxides and halides with a U in our tests, it told rightly whether a magnet has a net moment or is an antiferromagnet in 158 of 184, missed measured ordered moments by 0.3 μB on average, and gave an order to 10 of 11 that really have none. Its competing phases and elements may have used any of our builds. Put on one zero, their energies agreed within 0.13 meV per atom in nine of ten, but about one magnetic run in fifty ended in another state."}, "notes": ["The moments are spins alone, and a site's is that within a sphere whose radius is about 0.4 of its atom's shortest bond.", "A label such as O2 counts that element's sites, in the structure's order.", "The values with spin–orbit coupling rest on a further run, with no atom moved and the spins started along c. All the others leave it out.", "In our tests on oxides, the gap in r²SCAN with a U missed measured ones by 0.5 eV on average, and was about as often too wide as too narrow."], "caution": "Some of these results are doubtful; see the notes after them.", "values": {"magnetic_order": "antiferromagnetic", "kind_of_order_is_decided_in_this_method": true, "net_moment_μB_per_formula_unit": 0.0, "site_moments_μB": {"Fe": [3.37, -3.37], "O2": [0.07, -0.07], "O3": [0.07, -0.07]}, "with_spin_orbit": {"sizes_of_spin_moments_μB": {"Fe": 3.37}}, "without_it_on_the_same_k_points": {"sizes_of_spin_moments_μB": {"Fe": 3.37}}, "list_of_orders": [{"order": "the ground state's order (spins opposed in all of the Fe–Fe pairs at 5.08 Å, none at 5.09 Å and all at 5.19 Å)", "energy_meV_per_magnetic_atom": -1.7}, {"order": "spins opposed in none of the Fe–Fe pairs at 5.08 Å, all at 5.09 Å and half at 5.19 Å", "energy_meV_per_magnetic_atom": -1.4}, {"order": "spins opposed in all of the Fe–Fe pairs at 5.08 Å, all at 5.09 Å and half at 5.19 Å", "energy_meV_per_magnetic_atom": -0.5}, {"order": "parallel spins", "energy_meV_per_magnetic_atom": 0}]}, "structure": {"cell": {"a": 5.093, "b": 9.041, "c": 5.077, "beta": 108.25}, "sites": [["Li", "2a", 0, 0, 0], ["Li", "2a", 0, 0.3109, 0], ["Li", "2a", 0, 0.6724, 0], ["Li", "2b", 0, 0.1564, 0.5], ["Fe", "2b", 0, 0.8258, 0.5], ["Sn", "2b", 0, 0.4958, 0.5], ["O", "4c", 0.2304, 0.83, 0.2795], ["O", "4c", 0.2298, 0.6612, 0.7389], ["O", "4c", 0.2472, 0.9759, 0.7393]], "relaxed_in": "r²SCAN+U (U = 2.5 eV on Fe)", "starting_structure": "a calculated one from the Open Quantum Materials Database"}, "ground_state": {"method": "r²SCAN+U", "program": "dft", "energy_above_hull_meV_per_atom": 25}, "notes_on_the_results": {"notes": ["By their coarse meshes of k-points, the list's energies can be several meV off.", "Spins are opposed in all of the Fe–Fe pairs at 5.08 Å and in none at 5.09 Å.", "This is the lowest state found from seven collinear starts. The list's distances and energies, per Fe, are from rougher runs with fewer k-points, on the structure relaxed from parallel spins. With the full k-points, and relaxed only where that promised a gain, this state lies 1.7 meV per Fe below parallel spins. Relaxing this order promised next to no gain, so its structure is the one to which the parallel start relaxed. The list leaves out further states, from +1.3 up.", "The electrons with a U may settle in several states, and this is the lowest that a search found in this cell."]}}